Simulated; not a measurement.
{"material": "amorphous SiO₂/largely crystalline HfO₂ with an oxide layer of 75% Tc and 25% Nb", "family": "dipole layers between amorphous silica and largely crystalline hafnia", "design": {"dopant": "Nb", "codopant": "Tc", "share": 75}, "added_cations_1e14_per_cm2": {"Nb": 1.81, "Tc": 5.44}, "method": "Learned potentials made this structure. NEP89 quenched the two films, and PET-MAD relaxed them, and then, with every mass set to 25 u, melted the middle of the stack at 5000 K, held it at 3200 K for 4.5 ps, cooled it to 1400 K in 9 ps and then to 100 K, and relaxed it. r²SCAN at 500 eV (PAW, Γ point, dipole correction) then relaxed it for up to 12 steps, towards 0.12 eV/Å. Atoms tagged 0 stayed where the potentials put them, and those tagged 2 moved as one body. The undoped stacks' and crystalline oxides' values were calculated beforehand in the DFT code, with the same PAW files. A threshold shift is the vacuum step of a blank, which is the same stack with a layer of HfO₂, less this stack's. In trials with Tc alone, no chain of bonds joined the silica to the hafnia in 8 of 11 cells. The shift of such a cell is that of two separate faces with the oxide between them, and not of a bonded gate stack.", "check_against_measurements": "This method missed its check: for six elements, differences between mean shifts were 0.32 V off, where 0.25 was allowed and predicting no change gives 0.44. That supports a large change's direction, and not its size. The other quantities are unchecked. No measured shift was compared for Nb. No measured shift was compared for Tc.", "limits": "There is no silicon channel, gate metal or fixed charge, and the layer was put at the interface by hand. The potentials have no explicit long-range electrostatics. PET-MAD's energies favour large dipoles more than r²SCAN's do, so it probably exaggerates differences between layers. The slab's free faces can set its gap. The melt's height is fixed by an assumed volume for each oxide, which the added thickness mostly repeats.", "note": "This is one small glass. Its step scatters from glass to glass by 0.6 to 1.2 V, depending on the layer, so only the mean of many is a prediction. A state's shares are as the DFT code divides it among the atoms, and another division would give other shares.", "zero_of_the_shifts": "The blank only adds HfO₂ to HfO₂, which should shift nothing, yet its vacuum step lies 0.26 ± 0.05 V from that of the stack with no layer, for an unknown cause. So the zero of these shifts is unsure by about that much, and those from the blank were mostly more negative than the measured ones.", "r2SCAN": {"vacuum_step_hafnia_less_silica_eV": -2.172, "slab_gap_eV": 1.811, "highest_filled_state_shares": {"O": 0.96, "Si": 0.0, "Hf": 0.03, "Tc": 0.01, "Nb": 0.0}, "lowest_empty_state_shares": {"O": 0.48, "Si": 0.0, "Hf": 0.03, "Tc": 0.48, "Nb": 0.0}, "threshold_shift_V": 1.001, "largest_force_left_eV_per_angstrom": 0.109, "dopants": {"Nb": {"effective_coordination_number": 5.24, "oxygen_bond_angstrom": 1.95, "share_of_its_oxygens_on_Si": 0.0, "share_of_its_oxygens_on_Hf": 0.7}, "Tc": {"effective_coordination_number": 4.06, "oxygen_bond_angstrom": 1.732, "share_of_its_oxygens_on_Si": 0.0, "share_of_its_oxygens_on_Hf": 0.46}}, "Si_O_Si_bridges": 48, "oxygens_on_one_Si": 0, "O_O_bonds": 0}, "structure_from_the_learned_potentials": {"cell_angstrom": [10.5, 10.5, 32.0], "elements": "O O O O O Si Si O O O O O O O Si O O Si O O O Si Si Si Si O O Si O O O Si O Si O O O O O O O Si O O O Si O Si O O Si Si O O Si O Si O O Si Si O O O Si O Si O O Si O Si Hf Hf Hf Hf Hf O O O O Hf O O Hf O Hf Hf Hf O O O O Hf O Hf O O O O O O O O O O O O O O O Hf Hf O Hf O Hf O O O Hf O Hf O O O O Hf O Hf O Hf Hf Hf O O O O O O O O O Hf O O Tc O O O O O O O Tc Nb O O O O O O O O Tc O O O O Nb O Tc Tc O O O O Tc", "tags": "1110111100111110000111101000101100000110110110000100000100101100011000012121212121222121221112221112222122112112122122121111221111112122122122111111111111111111111111111111111111", "positions_angstrom": [[2.908, 8.614, 12.746], [2.342, 7.502, 10.448], [2.176, 4.598, 10.161], [6.349, 4.383, 5.893], [7.078, 8.941, 9.49], [3.108, 7.253, 11.859], [1.87, 4.51, 11.755], [4.703, 7.154, 11.585], [3.03, 7.819, 6.245], [0.044, 4.913, 8.623], [10.34, 0.302, 10.06], [8.045, 3.509, 12.209], [7.137, 3.13, 16.417], [6.117, 5.061, 11.624], [2.446, 10.058, 12.124], [4.617, 9.996, 6.414], [5.6, 1.878, 5.899], [1.66, 4.864, 8.68], [2.139, 3.711, 7.647], [2.405, 5.899, 12.438], [8.611, 9.88, 11.777], [6.541, 3.511, 11.606], [2.459, 8.816, 9.519], [7.954, 4.515, 6.157], [6.117, 6.559, 11.074], [3.749, 8.804, 8.594], [10.024, 2.492, 7.579], [2.183, 3.877, 6.026], [6.522, 2.914, 10.08], [4.959, 3.397, 7.972], [0.845, 10.156, 12.405], [9.528, 3.203, 11.625], [3.728, 3.622, 5.597], [8.817, 10.15, 6.293], [9.662, 0.844, 5.562], [1.021, 2.878, 5.431], [1.15, 9.013, 8.592], [5.401, 2.656, 12.415], [6.272, 6.504, 9.446], [2.187, 6.271, 8.084], [10.214, 10.11, 14.771], [3.92, 2.194, 11.875], [5.723, 0.973, 8.372], [9.512, 8.341, 9.97], [2.638, 10.064, 10.514], [6.803, 7.678, 8.444], [1.872, 5.429, 5.618], [10.202, 9.527, 9.076], [5.679, 7.827, 7.275], [3.39, 0.809, 12.566], [5.149, 3.364, 6.345], [10.038, 2.383, 5.951], [9.385, 9.998, 7.794], [8.171, 4.303, 7.773], [5.798, 0.552, 6.79], [4.085, 2.095, 10.235], [9.48, 3.697, 8.521], [8.848, 3.365, 5.411], [9.877, 1.739, 12.189], [4.233, 8.568, 7.08], [8.114, 8.678, 10.765], [9.313, 3.157, 10.016], [7.244, 10.468, 6.41], [8.555, 5.945, 5.641], [9.135, 7.288, 6.36], [2.789, 3.289, 12.272], [5.302, 2.336, 9.171], [8.223, 7.359, 7.719], [0.26, 7.228, 6.538], [1.817, 6.752, 6.573], [8.934, 8.699, 5.558], [10.029, 0.242, 11.656], [0.883, 1.328, 26.153], [7.616, 6.285, 21.165], [3.478, 3.079, 25.068], [9.813, 8.294, 22.442], [8.726, 6.578, 25.045], [3.877, 3.105, 22.873], [2.361, 4.827, 24.772], [5.842, 9.849, 21.803], [7.606, 4.829, 24.76], [7.69, 10.362, 21.018], [4.848, 3.083, 26.541], [7.29, 10.073, 26.578], [6.142, 1.327, 26.164], [8.938, 10.199, 22.86], [3.478, 6.58, 25.065], [2.622, 3.122, 20.88], [8.724, 10.078, 25.044], [2.035, 3.076, 26.589], [5.491, 0.702, 17.334], [1.148, 3.141, 22.556], [0.509, 6.078, 18.635], [6.143, 4.828, 26.161], [10.093, 3.078, 26.52], [0.887, 4.826, 26.155], [3.653, 10.132, 22.961], [6.806, 1.666, 21.858], [0.924, 4.507, 20.547], [4.888, 1.335, 24.582], [4.888, 8.329, 24.581], [7.292, 6.579, 26.576], [2.033, 6.579, 26.582], [6.437, 9.456, 19.295], [7.607, 8.328, 24.757], [10.135, 1.332, 24.563], [6.439, 4.47, 21.474], [0.233, 7.439, 20.886], [10.136, 8.332, 24.565], [9.224, 3.247, 22.997], [5.214, 4.012, 18.758], [6.144, 8.326, 26.16], [1.957, 6.48, 20.098], [7.291, 3.08, 26.578], [0.887, 8.33, 26.152], [3.592, 6.602, 23.059], [3.476, 10.082, 25.064], [4.847, 10.082, 26.536], [5.942, 6.829, 22.231], [2.032, 10.079, 26.585], [2.05, 9.787, 20.381], [8.857, 6.46, 22.92], [4.564, 8.326, 22.425], [0.908, 5.908, 22.757], [10.094, 6.58, 26.519], [4.847, 6.58, 26.541], [0.832, 9.72, 22.094], [4.764, 5.05, 22.464], [9.184, 4.83, 21.066], [6.532, 2.876, 20.147], [4.582, 2.218, 20.635], [0.234, 1.148, 22.495], [8.724, 3.079, 25.045], [4.913, 1.204, 22.393], [2.36, 1.331, 24.77], [10.135, 4.827, 24.567], [8.09, 8.305, 21.369], [2.362, 8.332, 24.771], [4.886, 4.833, 24.582], [7.839, 4.093, 19.207], [10.091, 10.084, 26.518], [7.606, 1.328, 24.766], [3.913, 3.088, 16.381], [9.985, 7.938, 18.917], [1.475, 4.27, 16.493], [3.434, 5.067, 20.932], [2.373, 2.959, 17.052], [9.457, 3.116, 14.952], [4.651, 8.581, 17.363], [2.011, 1.231, 21.301], [3.159, 8.095, 20.955], [2.522, 3.005, 18.865], [3.342, 6.168, 18.461], [1.66, 1.515, 16.536], [9.097, 9.811, 15.969], [9.7, 1.119, 18.98], [7.381, 7.484, 11.597], [0.869, 0.414, 19.046], [9.178, 4.995, 17.094], [0.27, 4.214, 11.987], [9.133, 9.687, 19.508], [5.931, 6.568, 19.571], [9.579, 8.396, 16.906], [7.619, 1.32, 19.435], [5.031, 5.691, 18.396], [9.591, 1.358, 20.933], [10.183, 2.912, 18.58], [9.045, 0.678, 17.084], [5.671, 5.962, 16.879], [9.627, 4.692, 19.019], [7.669, 5.197, 14.66], [8.344, 4.106, 15.753], [5.086, 9.901, 18.311], [7.602, 9.57, 15.262], [8.587, 6.575, 19.338], [3.758, 10.373, 19.389], [1.505, 8.372, 19.026], [10.438, 4.558, 22.417]]}, "structure_after_r2SCAN": {"cell_angstrom": [10.5, 10.5, 32.0], "elements": "O O O O O Si Si O O O O O O O Si O O Si O O O Si Si Si Si O O Si O O O Si O Si O O O O O O O Si O O O Si O Si O O Si Si O O Si O Si O O Si Si O O O Si O Si O O Si O Si Hf Hf Hf Hf Hf O O O O Hf O O Hf O Hf Hf Hf O O O O Hf O Hf O O O O O O O O O O O O O O O Hf Hf O Hf O Hf O O O Hf O Hf O O O O Hf O Hf O Hf Hf Hf O O O O O O O O O Hf O O Tc O O O O O O O Tc Nb O O O O O O O O Tc O O O O Nb O Tc Tc O O O O Tc", "tags": "1110111100111110000111101000101100000110110110000100000100101100011000012121212121222121221112221112222122112112122122121111221111112122122122111111111111111111111111111111111111", "positions_angstrom": [[2.873, 8.608, 12.753], [2.335, 7.503, 10.448], [2.173, 4.592, 10.162], [6.349, 4.383, 5.893], [7.075, 8.939, 9.491], [3.094, 7.253, 11.86], [1.864, 4.502, 11.75], [4.689, 7.172, 11.581], [3.03, 7.819, 6.245], [0.044, 4.913, 8.623], [10.342, 0.288, 10.082], [8.031, 3.556, 12.207], [5.619, 3.326, 16.534], [6.074, 5.058, 11.593], [2.416, 10.058, 12.146], [4.617, 9.996, 6.414], [5.6, 1.878, 5.899], [1.66, 4.864, 8.68], [2.139, 3.711, 7.647], [2.395, 5.892, 12.436], [8.601, 9.861, 11.78], [6.525, 3.518, 11.595], [2.455, 8.817, 9.519], [7.954, 4.515, 6.157], [6.094, 6.562, 11.06], [3.749, 8.804, 8.594], [10.024, 2.492, 7.579], [2.183, 3.877, 6.026], [6.517, 2.902, 10.084], [4.959, 3.397, 7.972], [0.817, 10.186, 12.472], [9.507, 3.207, 11.615], [3.728, 3.622, 5.597], [8.817, 10.15, 6.293], [9.662, 0.844, 5.562], [1.021, 2.878, 5.431], [1.15, 9.013, 8.592], [5.394, 2.655, 12.421], [6.256, 6.508, 9.438], [2.187, 6.271, 8.084], [8.886, 10.473, 15.014], [3.913, 2.186, 11.872], [5.723, 0.973, 8.372], [9.512, 8.335, 9.968], [2.594, 10.055, 10.537], [6.803, 7.678, 8.444], [1.872, 5.429, 5.618], [10.202, 9.527, 9.076], [5.679, 7.827, 7.275], [3.385, 0.802, 12.57], [5.149, 3.364, 6.345], [10.038, 2.383, 5.951], [9.385, 9.998, 7.794], [8.171, 4.303, 7.773], [5.798, 0.552, 6.79], [4.082, 2.087, 10.236], [9.48, 3.697, 8.521], [8.848, 3.365, 5.411], [9.817, 1.739, 12.196], [4.233, 8.568, 7.08], [8.112, 8.666, 10.759], [9.302, 3.151, 10.013], [7.244, 10.468, 6.41], [8.555, 5.945, 5.641], [9.135, 7.288, 6.36], [2.78, 3.279, 12.271], [5.298, 2.333, 9.167], [8.223, 7.359, 7.719], [0.26, 7.228, 6.538], [1.817, 6.752, 6.573], [8.934, 8.699, 5.558], [10.007, 0.239, 11.671], [-0.457, 1.675, 26.561], [6.33, 6.586, 21.447], [2.137, 3.425, 25.476], [8.559, 8.573, 22.842], [7.386, 6.925, 25.453], [2.566, 3.48, 23.291], [1.021, 5.174, 25.181], [4.602, 10.191, 22.277], [6.266, 5.176, 25.168], [6.442, 10.694, 21.453], [3.508, 3.429, 26.95], [5.95, 10.42, 26.986], [4.802, 1.674, 26.572], [7.65, 10.493, 23.273], [2.138, 6.927, 25.474], [1.365, 3.531, 21.433], [7.384, 10.425, 25.452], [0.694, 3.423, 26.998], [4.19, 0.991, 17.734], [-0.214, 3.52, 23.077], [-0.809, 6.372, 19.076], [4.803, 5.175, 26.57], [8.752, 3.425, 26.928], [-0.453, 5.173, 26.563], [2.35, 10.473, 23.348], [5.547, 1.998, 22.307], [-0.058, 5.049, 21.289], [3.547, 1.681, 24.991], [3.548, 8.675, 24.99], [5.951, 6.925, 26.984], [0.693, 6.926, 26.99], [5.163, 9.817, 19.748], [6.267, 8.674, 25.166], [8.794, 1.678, 24.972], [5.253, 4.796, 22.007], [-1.013, 7.81, 21.25], [8.795, 8.679, 24.973], [7.842, 3.717, 23.367], [3.974, 4.285, 19.172], [4.804, 8.673, 26.568], [0.75, 6.833, 20.499], [5.951, 3.426, 26.986], [-0.454, 8.676, 26.561], [2.304, 6.951, 23.46], [2.136, 10.428, 25.473], [3.507, 10.428, 26.945], [4.666, 7.197, 22.532], [0.692, 10.426, 26.994], [0.784, 10.173, 20.827], [7.477, 6.766, 23.312], [3.284, 8.672, 22.831], [-0.564, 6.443, 23.308], [8.753, 6.926, 26.928], [3.507, 6.927, 26.95], [-0.445, 10.057, 22.523], [3.538, 5.438, 22.877], [8.113, 5.33, 21.4], [5.265, 3.24, 20.64], [3.346, 2.58, 21.097], [-1.033, 1.479, 22.934], [7.384, 3.426, 25.453], [3.657, 1.532, 22.824], [1.019, 1.678, 25.178], [8.795, 5.174, 24.975], [6.878, 8.611, 21.708], [1.022, 8.679, 25.18], [3.545, 5.18, 24.99], [6.464, 4.676, 19.744], [8.751, 10.431, 26.927], [6.266, 1.675, 25.175], [2.505, 3.878, 16.914], [8.769, 8.391, 19.334], [-0.169, 4.447, 17.08], [2.382, 5.428, 21.252], [1.042, 3.381, 17.593], [8.033, 3.167, 15.265], [3.344, 8.878, 17.865], [0.735, 1.618, 21.775], [1.886, 8.442, 21.355], [1.193, 3.417, 19.39], [2.029, 6.426, 18.813], [0.673, 1.822, 17.064], [7.934, 10.249, 16.36], [8.423, 1.547, 19.432], [7.373, 7.467, 11.586], [-0.401, 0.857, 19.539], [7.604, 5.294, 17.172], [0.265, 4.197, 11.992], [7.857, 10.101, 19.888], [4.648, 6.872, 19.892], [8.479, 8.847, 17.284], [6.369, 1.734, 19.861], [3.726, 5.948, 18.77], [8.307, 1.698, 21.409], [8.749, 3.411, 19.175], [8.017, 1.142, 17.45], [4.344, 6.207, 17.245], [8.132, 5.223, 18.996], [6.289, 5.174, 14.598], [6.866, 4.222, 15.851], [3.805, 10.224, 18.757], [6.358, 10.014, 15.868], [7.306, 7.012, 19.587], [2.516, 10.748, 19.862], [0.259, 8.767, 19.419], [9.108, 4.988, 22.86]]}, "run_times": ["melt and quench of 2 cells with the learned potential PET-MAD, 64 runs (178 atoms): 2,289 to 5,426 s each on 4 vCPUs (AMD EPYC, Intel Xeon).", "r²SCAN relaxation, 127 runs (178 atoms): 216 to 880 s each on 16 vCPUs (AMD EPYC, Intel Xeon).", "HSE06 single point, 4 runs (178 atoms): 954 to 1,669 s each on 16 vCPUs (AMD EPYC, Intel Xeon)."]}